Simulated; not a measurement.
{"film": "amorphous SiOₓ with x = 1.75", "gas": "HCl", "bond": "Si–Si", "reaction": "Si–Si + HCl → Si–Cl + H–Si", "method": "Plane-wave PAW DFT in VASP 6.6.1, at Γ, in fixed periodic cells with one molecule and no spin. The learned potential PET-MAD, with D3(BJ), proposed paths from each bond's roomiest sides, chose the bonds that DFT repeats, and chose the optimiser's steps. r²SCAN+rVV10 converged every minimum and saddle on its own forces at 400 eV, and relaxed down both sides of each saddle. Vibrations, and the energies that an outcome or a doubt quotes, are also at those settings. The other energies are single points at those structures, at 600 eV and with harder PAW datasets for most non-metals, in r²SCAN+rVV10, r²SCAN, rev-vdW-DF2 and PBE0-D3(BJ), of which the last three may prefer other structures. The top and the products were also tried as a triplet and with opposed spins, in r²SCAN+rVV10.", "cells": "The film is modelled by 5 periodic cells, with no surface, which were chosen from 12 for a low energy and a wide gap. Each was built from chosen groups, with no dangling bond, by Wooten, Winer and Weaire's bond switching on our own rough springs, at a chosen 2.2 g/cm³, so its chemistry is assumed, and a deposited film has more defects. The learned potential PET-MAD-S 1.6 then relaxed each, with or without a brief anneal, and kept whichever of 30 or more local disturbances lowered it, and r²SCAN+rVV10 relaxed it to zero stress. This record uses 3 of them, with their atoms relaxed again in VASP.", "atoms_in_a_cell": {"Si": 40, "O": 70}, "check_against_measurements": "These reactions missed our check against the literature, which is thin, and covers only H₂O and H₂ at Si–O, Ge–O, Si–Si and Si–N. With zero-point energies, r²SCAN+rVV10's lowest energies of reaction were 0.5 to 1.6 eV under four measured enthalpies, in silica, a sodium silicate and amorphous silicon, with one sign right. That mean error of 1.1 eV, or 530% of their size, misses both our first mark of 35% and the looser 0.3 eV that replaced it. Looking afterwards, we found each measured value between our lowest and typical ones, so these quickly made cells' most strained bonds are probably weaker than those that such measurements see. Only two of three measured orders were right, as H₂ came out harder to free from silicon than from its nitride. Two barriers met their mark of 25% on average, which says little: H₂'s release from silicon was 36% too high, and SiO₂'s typical barrier for H₂O matched a value that a model only extrapolates from the growth of cracks.", "known_errors": "In 14 such reactions of small molecules, all four functionals put the top too low against CCSD(T), by 0.16 to 0.23 eV on average (12 to 18%). So their agreement doesn't bound the error, and a rate may be 10³ to 10⁴ times too high at 25 °C, though tunnelling would raise the true one. Their energies of reaction were 0.03 to 0.05 eV off (4 to 8%). At 26 bonds in films, none of them a sulphide or selenide, our second DFT code agreed in r²SCAN+rVV10 to about 0.01 eV (1 to 2%). So did a 2×2×2 mesh, but for In₂O₃ and silicon's Si–Si, where it was 0.05 to 0.08 eV higher (3 to 13%). The search can miss the molecule's lowest pose near a bond, which leaves a barrier too low. The rest is by the learned potential. In a cell twice as wide, tops moved by 0.05 eV on average (3%) and products by 0.08 eV (13%), mostly down. The choice of random bonds leaves a typical value unsure by about 0.2 eV (11% of a top, and 27% of an energy of reaction), and a lowest value depends on these cells' few most strained bonds. In eight cases of silicon's compounds with no metal, a search with twice the effort moved no lowest or median top or energy of reaction by over 0.07 eV (7% of their mean size).", "definitions": "The molecule H–Y splits across one of the film's bonds M–X, to give M–Y and X–H. Here M is Si, X is Si, and Y is the molecule's Cl. Energies over the free gas include the strain of making room in a cell of fixed volume, which a surface would spare, and which can outweigh the bonds' own energies in a dense film or for a large molecule. The molecule reacts alone, inside the film. A second molecule, a surface, a charge or a radical can lower the barrier greatly. Other reactions, as where H goes to an atom that isn't bonded to M, weren't searched, and may be easier or end lower. These products too may lie lower once they have moved further apart. The top is the path's highest saddle, and the barrier counts from the lowest minimum found before it, which is usually the intact molecule near the bond or bound to M. Its way through the film to that minimum isn't included, and may be the slower step. The potential also proposed other forms of the molecule and of the products near the path's two ends, and the ways between those and the path weren't followed. The energy of reaction is that of the products' lowest form found. Where the film relaxed lower once the gas was taken away, energies count from that. Rates are for one bond, by harmonic transition-state theory, with no tunnelling or back reaction. Only the molecule, M, X and X's own H vibrate, none more softly than 60 cm⁻¹. A prefactor goes with the barrier as given, and so holds the zero-point term. The rate at 1 bar is the rate once there times the chance that a molecule is there, in equilibrium with an ideal gas, and free energies have each gas at 1 bar. The film needn't last at these temperatures.", "search": "The cells have 60 such bonds, counting each from both ends. The potential searched 24 at random, and 24 more whose tops or products were their cell's lowest in a quicker look at the rest. At the random ones it found products that didn't last at 12 and a saddle at 12. Those counts aren't DFT's.", "summary_eV": {"the lowest top over the free gas": {"r²SCAN+rVV10": 0.92, "r²SCAN": 1.19, "rev-vdW-DF2": 1.07, "PBE0-D3(BJ)": 1.1}, "the barrier at the bond with the lowest top": {"r²SCAN+rVV10": 1.41, "r²SCAN": 1.42, "rev-vdW-DF2": 1.5, "PBE0-D3(BJ)": 1.55}, "the lowest energy of reaction": {"r²SCAN+rVV10": -0.97, "r²SCAN": -0.72, "rev-vdW-DF2": -0.72, "PBE0-D3(BJ)": -0.87}, "a typical top over the free gas": {"r²SCAN+rVV10": 1.46, "r²SCAN": 1.76, "rev-vdW-DF2": 1.61, "PBE0-D3(BJ)": 1.65, "note": "It's over 3 bonds. The potential found a path of this reaction's own at only 12 of 24 random bonds."}, "a typical barrier": {"r²SCAN+rVV10": 1.73, "r²SCAN": 1.74, "rev-vdW-DF2": 1.8, "PBE0-D3(BJ)": 1.88, "note": "It's over 3 bonds. The potential found a path of this reaction's own at only 12 of 24 random bonds."}, "a typical energy of reaction": {"r²SCAN+rVV10": 0.19, "r²SCAN": 0.47, "rev-vdW-DF2": 0.42, "PBE0-D3(BJ)": 0.28, "note": "It's over 3 bonds. The potential found a path of this reaction's own at only 12 of 24 random bonds."}}, "methods_agree_on": {"the sign of the lowest energy of reaction": true, "the sign of a typical energy of reaction": true, "the order of the bonds' tops": true, "the order of their energies of reaction": true}, "bonds": [{"cell": 1, "atoms_M_and_X": [37, 3], "chosen_for": "a low top", "outcome": "The path has one saddle. The barrier counts from another minimum of the molecule's, which lies 0.04 eV under the path's start. The products' lowest form is 0.55 eV under the path's own end.", "over_the_free_gas_and_the_bare_film_eV": {"before the top": {"r²SCAN+rVV10": -0.49, "r²SCAN": -0.22, "rev-vdW-DF2": -0.43, "PBE0-D3(BJ)": -0.45}, "top": {"r²SCAN+rVV10": 0.92, "r²SCAN": 1.19, "rev-vdW-DF2": 1.07, "PBE0-D3(BJ)": 1.1}, "products": {"r²SCAN+rVV10": -0.45, "r²SCAN": -0.17, "rev-vdW-DF2": -0.2, "PBE0-D3(BJ)": -0.33}}, "barrier_eV": {"r²SCAN+rVV10": 1.41, "r²SCAN": 1.42, "rev-vdW-DF2": 1.5, "PBE0-D3(BJ)": 1.55}, "r²SCAN+rVV10": {"zero-point_energies_to_add_eV": {"before the top": 0.05, "top": 0.01, "products": 0.12}, "top's_imaginary_wavenumber_with_the_rest_of_the_film_held_per_cm": 713, "bare_film": {"M's_neighbours_Å": "O 1.63, O 1.64, O 1.64, Si 2.35", "X's_neighbours_Å": "O 1.61, O 1.63, O 1.64, Si 2.35", "angles_at_X_from_M_degrees": [105, 112, 116], "distances_Å": {"M–X": 2.35}, "Bader_charges": {"M": 2.47, "X": 2.44}, "gap_at_Γ_eV": {"r²SCAN+rVV10": 5.02, "PBE0-D3(BJ)": 6.75}}, "before the top": {"distances_Å": {"M–X": 2.35, "M–Y": 4.06, "Y–H": 1.29, "X–H": 5.39}, "Bader_charges": {"M": 2.51, "X": 2.48, "Y": -0.35, "H": 0.35}, "Y's_neighbours_Å": "H 1.29", "gap_at_Γ_eV": {"r²SCAN+rVV10": 5.02, "PBE0-D3(BJ)": 6.75}}, "top": {"distances_Å": {"M–X": 2.64, "M–Y": 2.82, "Y–H": 1.81, "X–H": 1.76}, "Bader_charges": {"M": 3.11, "X": 2.99, "Y": -0.6, "H": -0.66}, "other_bonds_changed": {"made": {"Si(M)–H(H)": 1}}, "gap_at_Γ_eV": {"r²SCAN+rVV10": 4.94, "PBE0-D3(BJ)": 6.53}}, "products": {"distances_Å": {"M–X": 3.95, "M–Y": 2.02, "Y–H": 4.84, "X–H": 1.46}, "Bader_charges": {"M": 3.2, "X": 3.12, "Y": -0.76, "H": -0.66}, "Y's_neighbours_Å": "Si 2.02", "gap_at_Γ_eV": {"r²SCAN+rVV10": 4.98, "PBE0-D3(BJ)": 6.71}}, "atoms_about_M_at_the_top_Å": "Si(M) 0.00 0.00 0.00; O -1.44 -0.50 0.49; O 0.26 0.57 -1.48; O 0.47 1.23 0.94; H(H) 0.86 -1.42 -0.05; Si(X) 1.67 -1.37 1.51; Cl(Y) 0.18 -2.45 -1.37; Si 1.37 1.53 -2.18; O 0.71 -1.42 2.81; O 2.92 -0.39 1.70; O 2.13 -2.85 1.17", "rates": {"25 °C": {"log10_prefactor_per_s": 12.9, "log10_rate_once_there_per_s": -10.9, "log10_rate_at_1_bar_per_s": -11.0, "its_range_over_the_methods": [-14.7, -11.0], "free_energy_of_reaction_eV": 0.11}, "400 °C": {"log10_prefactor_per_s": 12.5, "log10_rate_once_there_per_s": 2.0, "log10_rate_at_1_bar_per_s": -1.3, "its_range_over_the_methods": [-3.4, -1.3], "free_energy_of_reaction_eV": 0.71}, "900 °C": {"log10_prefactor_per_s": 12.4, "log10_rate_once_there_per_s": 6.3, "log10_rate_at_1_bar_per_s": 1.8, "its_range_over_the_methods": [0.7, 1.8], "free_energy_of_reaction_eV": 1.49}}}}, {"cell": 2, "atoms_M_and_X": [10, 22], "chosen_for": "a low top", "outcome": "The path has 2 saddles. The products' lowest form is 0.46 eV under the path's own end.", "over_the_free_gas_and_the_bare_film_eV": {"before the top": {"r²SCAN+rVV10": -0.38, "r²SCAN": -0.08, "rev-vdW-DF2": -0.28, "PBE0-D3(BJ)": -0.34}, "top": {"r²SCAN+rVV10": 0.93, "r²SCAN": 1.23, "rev-vdW-DF2": 1.11, "PBE0-D3(BJ)": 1.12}, "products": {"r²SCAN+rVV10": 0.14, "r²SCAN": 0.4, "rev-vdW-DF2": 0.34, "PBE0-D3(BJ)": 0.21}}, "barrier_eV": {"r²SCAN+rVV10": 1.32, "r²SCAN": 1.31, "rev-vdW-DF2": 1.4, "PBE0-D3(BJ)": 1.46}, "r²SCAN+rVV10": {"zero-point_energies_to_add_eV": {"before the top": 0.06, "top": 0.02, "products": 0.11}, "top's_imaginary_wavenumber_with_the_rest_of_the_film_held_per_cm": 703, "each_step's_start,_saddle_and_end_over_the_path's_start,_at_the_search's_settings,_eV": [[0.0, 1.34, 0.4], [0.4, 1.27, 1.04]], "bare_film": {"M's_neighbours_Å": "O 1.63, O 1.64, O 1.64, Si 2.35", "X's_neighbours_Å": "O 1.62, O 1.63, O 1.63, Si 2.35", "angles_at_X_from_M_degrees": [102, 103, 132], "distances_Å": {"M–X": 2.35}, "Bader_charges": {"M": 2.55, "X": 2.36}, "gap_at_Γ_eV": {"r²SCAN+rVV10": 4.66, "PBE0-D3(BJ)": 6.37}}, "before the top": {"distances_Å": {"M–X": 2.35, "M–Y": 4.02, "Y–H": 1.3, "X–H": 2.75}, "Bader_charges": {"M": 2.57, "X": 2.34, "Y": -0.35, "H": 0.35}, "Y's_neighbours_Å": "H 1.30", "gap_at_Γ_eV": {"r²SCAN+rVV10": 4.64, "PBE0-D3(BJ)": 6.36}}, "top": {"distances_Å": {"M–X": 2.65, "M–Y": 3.43, "Y–H": 1.81, "X–H": 1.63}, "Bader_charges": {"M": 2.98, "X": 3.1, "Y": -0.6, "H": -0.65}, "gap_at_Γ_eV": {"r²SCAN+rVV10": 4.5, "PBE0-D3(BJ)": 6.08}}, "products": {"distances_Å": {"M–X": 3.97, "M–Y": 2.07, "Y–H": 4.73, "X–H": 1.46}, "Bader_charges": {"M": 3.18, "X": 3.12, "Y": -0.74, "H": -0.65}, "Y's_neighbours_Å": "Si 2.07", "gap_at_Γ_eV": {"r²SCAN+rVV10": 4.7, "PBE0-D3(BJ)": 6.42}}, "atoms_about_M_at_the_top_Å": "Si(M) 0.00 0.00 0.00; O 0.44 -0.79 1.32; O -0.16 1.56 0.35; O 0.91 -0.22 -1.31; H(H) -1.10 -1.03 -0.98; Si(X) -2.54 -0.66 -0.31; Si 0.48 0.41 -2.77; O -2.82 0.77 0.36; O -1.13 0.63 -2.77; O -2.64 -1.92 0.68; Cl(Y) -1.12 -2.39 -2.18; O -3.62 -0.72 -1.48", "rates": {"25 °C": {"log10_prefactor_per_s": 13.0, "log10_rate_once_there_per_s": -9.3, "log10_rate_at_1_bar_per_s": -10.6, "its_range_over_the_methods": [-15.6, -10.6], "free_energy_of_reaction_eV": 0.7}, "400 °C": {"log10_prefactor_per_s": 12.7, "log10_rate_once_there_per_s": 2.8, "log10_rate_at_1_bar_per_s": -1.6, "its_range_over_the_methods": [-3.8, -1.6], "free_energy_of_reaction_eV": 1.32}, "900 °C": {"log10_prefactor_per_s": 12.6, "log10_rate_once_there_per_s": 6.9, "log10_rate_at_1_bar_per_s": 1.6, "its_range_over_the_methods": [0.3, 1.6], "free_energy_of_reaction_eV": 2.11}}}}, {"cell": 2, "atoms_M_and_X": [18, 5], "chosen_for": "low products", "outcome": "The path has 2 saddles.", "over_the_free_gas_and_the_bare_film_eV": {"before the top": {"r²SCAN+rVV10": -0.45, "r²SCAN": -0.2, "rev-vdW-DF2": -0.4, "PBE0-D3(BJ)": -0.43}, "top": {"r²SCAN+rVV10": 1.87, "r²SCAN": 2.14, "rev-vdW-DF2": 1.98, "PBE0-D3(BJ)": 2.07}, "products": {"r²SCAN+rVV10": -0.97, "r²SCAN": -0.72, "rev-vdW-DF2": -0.72, "PBE0-D3(BJ)": -0.87}}, "barrier_eV": {"r²SCAN+rVV10": 2.32, "r²SCAN": 2.34, "rev-vdW-DF2": 2.38, "PBE0-D3(BJ)": 2.5}, "r²SCAN+rVV10": {"zero-point_energies_to_add_eV": {"before the top": 0.04, "top": 0.05, "products": 0.13}, "top's_imaginary_wavenumber_with_the_rest_of_the_film_held_per_cm": 386, "each_step's_start,_saddle_and_end_over_the_path's_start,_at_the_search's_settings,_eV": [[0.0, 2.35, 2.17], [2.17, 2.3, -0.52]], "bare_film": {"M's_neighbours_Å": "O 1.62, O 1.62, O 1.64, Si 2.30", "X's_neighbours_Å": "O 1.62, O 1.63, O 1.64, Si 2.30", "angles_at_X_from_M_degrees": [110, 110, 111], "distances_Å": {"M–X": 2.3}, "Bader_charges": {"M": 2.63, "X": 2.29}, "gap_at_Γ_eV": {"r²SCAN+rVV10": 4.66, "PBE0-D3(BJ)": 6.37}}, "before the top": {"distances_Å": {"M–X": 2.29, "M–Y": 4.49, "Y–H": 1.29, "X–H": 3.24}, "Bader_charges": {"M": 2.67, "X": 2.24, "Y": -0.33, "H": 0.33}, "Y's_neighbours_Å": "H 1.29", "gap_at_Γ_eV": {"r²SCAN+rVV10": 4.66, "PBE0-D3(BJ)": 6.38}}, "top": {"distances_Å": {"M–X": 2.67, "M–Y": 3.13, "Y–H": 2.11, "X–H": 1.61}, "Bader_charges": {"M": 3.15, "X": 3.12, "Y": -0.7, "H": -0.76}, "other_bonds_changed": {"made": {"Si(M)–H(H)": 1}}, "gap_at_Γ_eV": {"r²SCAN+rVV10": 3.83, "PBE0-D3(BJ)": 5.51}}, "products": {"distances_Å": {"M–X": 3.42, "M–Y": 2.0, "Y–H": 4.3, "X–H": 1.43}, "Bader_charges": {"M": 3.21, "X": 3.13, "Y": -0.75, "H": -0.67}, "Y's_neighbours_Å": "Si 2.00", "gap_at_Γ_eV": {"r²SCAN+rVV10": 4.64, "PBE0-D3(BJ)": 6.37}}, "atoms_about_M_at_the_top_Å": "Si(M) 0.00 0.00 0.00; O 0.52 0.31 -1.46; O -1.45 -0.55 0.35; O 0.98 -0.92 0.89; H(H) -0.39 1.56 0.31; Si(X) 0.81 2.29 1.10; Si -2.41 -0.30 1.66; Cl(Y) -1.95 2.26 -0.94; O 2.34 1.84 1.03; O 0.26 2.27 2.59; O -2.82 1.26 1.78; O 0.49 3.64 0.33; Si 3.41 1.41 2.24; Si -0.29 4.98 0.89", "rates": {"25 °C": {"log10_prefactor_per_s": 11.9, "log10_rate_once_there_per_s": -27.4, "log10_rate_at_1_bar_per_s": -27.5, "its_range_over_the_methods": [-31.4, -27.5], "free_energy_of_reaction_eV": -0.4}, "400 °C": {"log10_prefactor_per_s": 11.8, "log10_rate_once_there_per_s": -5.6, "log10_rate_at_1_bar_per_s": -8.9, "its_range_over_the_methods": [-10.9, -8.9], "free_energy_of_reaction_eV": 0.21}, "900 °C": {"log10_prefactor_per_s": 11.7, "log10_rate_once_there_per_s": 1.7, "log10_rate_at_1_bar_per_s": -2.6, "its_range_over_the_methods": [-3.8, -2.6], "free_energy_of_reaction_eV": 0.99}}}}, {"cell": 2, "atoms_M_and_X": [32, 7], "chosen_for": "being typical", "outcome": "The path has one saddle. The products' lowest form is 0.66 eV under the path's own end.", "over_the_free_gas_and_the_bare_film_eV": {"before the top": {"r²SCAN+rVV10": -0.43, "r²SCAN": -0.19, "rev-vdW-DF2": -0.41, "PBE0-D3(BJ)": -0.41}, "top": {"r²SCAN+rVV10": 1.64, "r²SCAN": 1.91, "rev-vdW-DF2": 1.8, "PBE0-D3(BJ)": 1.82}, "products": {"r²SCAN+rVV10": 0.44, "r²SCAN": 0.72, "rev-vdW-DF2": 0.66, "PBE0-D3(BJ)": 0.53}}, "barrier_eV": {"r²SCAN+rVV10": 2.07, "r²SCAN": 2.09, "rev-vdW-DF2": 2.21, "PBE0-D3(BJ)": 2.23}, "r²SCAN+rVV10": {"zero-point_energies_to_add_eV": {"before the top": 0.04, "top": 0.06, "products": 0.11}, "top's_imaginary_wavenumber_with_the_rest_of_the_film_held_per_cm": 313, "bare_film": {"M's_neighbours_Å": "O 1.62, O 1.63, O 1.63, Si 2.29", "X's_neighbours_Å": "O 1.61, O 1.62, O 1.63, Si 2.29", "angles_at_X_from_M_degrees": [108, 109, 111], "distances_Å": {"M–X": 2.29}, "Bader_charges": {"M": 2.38, "X": 2.56}, "gap_at_Γ_eV": {"r²SCAN+rVV10": 4.66, "PBE0-D3(BJ)": 6.37}}, "before the top": {"distances_Å": {"M–X": 2.29, "M–Y": 3.83, "Y–H": 1.29, "X–H": 3.63}, "Bader_charges": {"M": 2.2, "X": 2.73, "Y": -0.34, "H": 0.34}, "Y's_neighbours_Å": "H 1.29", "gap_at_Γ_eV": {"r²SCAN+rVV10": 4.68, "PBE0-D3(BJ)": 6.39}}, "top": {"distances_Å": {"M–X": 2.74, "M–Y": 2.93, "Y–H": 2.08, "X–H": 1.59}, "Bader_charges": {"M": 3.16, "X": 3.16, "Y": -0.71, "H": -0.79}, "other_bonds_changed": {"made": {"Si(M)–H(H)": 1}}, "gap_at_Γ_eV": {"r²SCAN+rVV10": 3.84, "PBE0-D3(BJ)": 5.52}}, "products": {"distances_Å": {"M–X": 3.96, "M–Y": 2.0, "Y–H": 4.63, "X–H": 1.46}, "Bader_charges": {"M": 3.19, "X": 3.14, "Y": -0.76, "H": -0.67}, "Y's_neighbours_Å": "Si 2.00", "gap_at_Γ_eV": {"r²SCAN+rVV10": 4.8, "PBE0-D3(BJ)": 6.49}}, "atoms_about_M_at_the_top_Å": "Si(M) 0.00 0.00 0.00; H(H) 0.79 1.12 -0.69; O 1.12 -1.11 0.04; O -1.29 -0.18 -0.91; O -0.41 0.24 1.54; Si(X) 0.79 2.62 -0.16; Cl(Y) 1.20 0.48 -2.63; Si -2.10 -1.51 -1.40; O -0.41 3.18 -1.03; O 0.70 2.98 1.40; O 2.27 2.82 -0.68; Si 1.46 4.07 2.38", "rates": {"25 °C": {"log10_prefactor_per_s": 11.8, "log10_rate_once_there_per_s": -23.2, "log10_rate_at_1_bar_per_s": -23.4, "its_range_over_the_methods": [-27.5, -23.4], "free_energy_of_reaction_eV": 1.0}, "400 °C": {"log10_prefactor_per_s": 11.9, "log10_rate_once_there_per_s": -3.6, "log10_rate_at_1_bar_per_s": -7.0, "its_range_over_the_methods": [-9.0, -7.0], "free_energy_of_reaction_eV": 1.61}, "900 °C": {"log10_prefactor_per_s": 11.9, "log10_rate_once_there_per_s": 3.0, "log10_rate_at_1_bar_per_s": -1.5, "its_range_over_the_methods": [-2.6, -1.5], "free_energy_of_reaction_eV": 2.4}}}}, {"cell": 3, "atoms_M_and_X": [16, 38], "chosen_for": "being typical", "outcome": "The path has one saddle. The barrier counts from another minimum of the molecule's, which lies 0.05 eV under the path's start.", "over_the_free_gas_and_the_bare_film_eV": {"before the top": {"r²SCAN+rVV10": -0.12, "r²SCAN": 0.19, "rev-vdW-DF2": 0.0, "PBE0-D3(BJ)": -0.06}, "top": {"r²SCAN+rVV10": 1.44, "r²SCAN": 1.75, "rev-vdW-DF2": 1.59, "PBE0-D3(BJ)": 1.62}, "products": {"r²SCAN+rVV10": 0.12, "r²SCAN": 0.41, "rev-vdW-DF2": 0.47, "PBE0-D3(BJ)": 0.2}}, "barrier_eV": {"r²SCAN+rVV10": 1.56, "r²SCAN": 1.56, "rev-vdW-DF2": 1.6, "PBE0-D3(BJ)": 1.68}, "r²SCAN+rVV10": {"zero-point_energies_to_add_eV": {"before the top": 0.06, "top": 0.02, "products": 0.13}, "top's_imaginary_wavenumber_with_the_rest_of_the_film_held_per_cm": 853, "bare_film": {"M's_neighbours_Å": "O 1.63, O 1.63, O 1.64, Si 2.38", "X's_neighbours_Å": "O 1.62, O 1.63, O 1.63, Si 2.38", "angles_at_X_from_M_degrees": [107, 108, 118], "distances_Å": {"M–X": 2.38}, "Bader_charges": {"M": 2.44, "X": 2.54}, "gap_at_Γ_eV": {"r²SCAN+rVV10": 4.81, "PBE0-D3(BJ)": 6.54}}, "before the top": {"distances_Å": {"M–X": 2.4, "M–Y": 3.76, "Y–H": 1.29, "X–H": 5.11}, "Bader_charges": {"M": 2.46, "X": 2.53, "Y": -0.33, "H": 0.33}, "Y's_neighbours_Å": "H 1.29", "gap_at_Γ_eV": {"r²SCAN+rVV10": 4.75, "PBE0-D3(BJ)": 6.49}}, "top": {"distances_Å": {"M–X": 2.75, "M–Y": 2.79, "Y–H": 1.76, "X–H": 1.87}, "Bader_charges": {"M": 3.01, "X": 2.9, "Y": -0.55, "H": -0.52}, "other_bonds_changed": {"made": {"Si(M)–H(H)": 1}}, "gap_at_Γ_eV": {"r²SCAN+rVV10": 4.02, "PBE0-D3(BJ)": 5.7}}, "products": {"distances_Å": {"M–X": 3.41, "M–Y": 2.04, "Y–H": 2.68, "X–H": 1.44}, "Bader_charges": {"M": 3.18, "X": 3.14, "Y": -0.76, "H": -0.67}, "Y's_neighbours_Å": "Si 2.04", "gap_at_Γ_eV": {"r²SCAN+rVV10": 4.85, "PBE0-D3(BJ)": 6.57}}, "atoms_about_M_at_the_top_Å": "Si(M) 0.00 0.00 0.00; O 1.08 1.13 0.32; O 0.57 -1.44 -0.47; O -0.89 0.44 -1.29; H(H) -0.33 -0.45 1.57; Si(X) -2.14 -0.01 1.72; Cl(Y) 1.14 -0.99 2.35; Si -0.43 -0.01 -2.82; Si 0.10 -2.95 -0.13; O -2.27 1.58 1.79; O -0.90 -2.97 1.16; O -3.50 -0.53 1.02; O -1.86 -0.70 3.13; O 2.52 -1.05 4.95", "rates": {"25 °C": {"log10_prefactor_per_s": 12.9, "log10_rate_once_there_per_s": -13.5, "log10_rate_at_1_bar_per_s": -19.5, "its_range_over_the_methods": [-24.6, -19.5], "free_energy_of_reaction_eV": 0.7}, "400 °C": {"log10_prefactor_per_s": 12.4, "log10_rate_once_there_per_s": 0.8, "log10_rate_at_1_bar_per_s": -5.8, "its_range_over_the_methods": [-8.0, -5.8], "free_energy_of_reaction_eV": 1.32}, "900 °C": {"log10_prefactor_per_s": 12.3, "log10_rate_once_there_per_s": 5.6, "log10_rate_at_1_bar_per_s": -0.9, "its_range_over_the_methods": [-2.2, -0.9], "free_energy_of_reaction_eV": 2.13}}}}, {"cell": 3, "atoms_M_and_X": [29, 22], "chosen_for": "being typical", "outcome": "The path has 2 saddles. The barrier counts from another minimum of the molecule's, which lies 0.32 eV under the path's start.", "over_the_free_gas_and_the_bare_film_eV": {"before the top": {"r²SCAN+rVV10": -0.24, "r²SCAN": 0.03, "rev-vdW-DF2": -0.15, "PBE0-D3(BJ)": -0.21}, "top": {"r²SCAN+rVV10": 1.31, "r²SCAN": 1.61, "rev-vdW-DF2": 1.44, "PBE0-D3(BJ)": 1.52}, "products": {"r²SCAN+rVV10": 0.0, "r²SCAN": 0.29, "rev-vdW-DF2": 0.12, "PBE0-D3(BJ)": 0.11}}, "barrier_eV": {"r²SCAN+rVV10": 1.55, "r²SCAN": 1.58, "rev-vdW-DF2": 1.59, "PBE0-D3(BJ)": 1.73}, "r²SCAN+rVV10": {"zero-point_energies_to_add_eV": {"before the top": 0.05, "top": 0.03, "products": 0.12}, "top's_imaginary_wavenumber_with_the_rest_of_the_film_held_per_cm": 657, "each_step's_start,_saddle_and_end_over_the_path's_start,_at_the_search's_settings,_eV": [[0.0, 1.25, 0.43], [0.43, 0.88, -0.08]], "bare_film": {"M's_neighbours_Å": "O 1.62, O 1.63, O 1.63, Si 2.34", "X's_neighbours_Å": "O 1.62, O 1.62, O 1.63, Si 2.34", "angles_at_X_from_M_degrees": [102, 115, 120], "distances_Å": {"M–X": 2.34}, "Bader_charges": {"M": 2.53, "X": 2.37}, "gap_at_Γ_eV": {"r²SCAN+rVV10": 4.81, "PBE0-D3(BJ)": 6.54}}, "before the top": {"distances_Å": {"M–X": 2.34, "M–Y": 6.54, "Y–H": 1.28, "X–H": 6.86}, "Bader_charges": {"M": 2.55, "X": 2.35, "Y": -0.31, "H": 0.31}, "Y's_neighbours_Å": "H 1.28", "gap_at_Γ_eV": {"r²SCAN+rVV10": 4.8, "PBE0-D3(BJ)": 6.54}}, "top": {"distances_Å": {"M–X": 2.67, "M–Y": 2.98, "Y–H": 1.81, "X–H": 1.67}, "Bader_charges": {"M": 3.08, "X": 3.04, "Y": -0.6, "H": -0.68}, "other_bonds_changed": {"made": {"Si(M)–H(H)": 1}}, "gap_at_Γ_eV": {"r²SCAN+rVV10": 4.64, "PBE0-D3(BJ)": 6.27}}, "products": {"distances_Å": {"M–X": 3.66, "M–Y": 2.04, "Y–H": 2.8, "X–H": 1.45}, "Bader_charges": {"M": 3.19, "X": 3.12, "Y": -0.75, "H": -0.68}, "Y's_neighbours_Å": "Si 2.04", "gap_at_Γ_eV": {"r²SCAN+rVV10": 5.0, "PBE0-D3(BJ)": 6.71}}, "atoms_about_M_at_the_top_Å": "Si(M) 0.00 0.00 0.00; O -1.34 -0.61 0.59; O 0.94 0.76 1.04; O -0.22 0.89 -1.31; H(H) 0.91 -1.46 0.20; Si(X) 0.86 -2.16 -1.32; Si 2.44 1.38 1.00; Cl(Y) 0.93 -2.10 1.89; O 0.36 -1.45 -2.67; O -0.05 -3.43 -1.06; O 2.40 -2.62 -1.44; Si 1.15 -1.32 -4.09; Si 3.20 -2.95 -2.82; O 2.67 -4.44 1.32", "rates": {"25 °C": {"log10_prefactor_per_s": 12.2, "log10_rate_once_there_per_s": -13.9, "log10_rate_at_1_bar_per_s": -17.3, "its_range_over_the_methods": [-22.4, -17.3], "free_energy_of_reaction_eV": 0.57}, "400 °C": {"log10_prefactor_per_s": 11.9, "log10_rate_once_there_per_s": 0.3, "log10_rate_at_1_bar_per_s": -4.8, "its_range_over_the_methods": [-7.0, -4.8], "free_energy_of_reaction_eV": 1.19}, "900 °C": {"log10_prefactor_per_s": 11.7, "log10_rate_once_there_per_s": 5.1, "log10_rate_at_1_bar_per_s": -0.4, "its_range_over_the_methods": [-1.7, -0.4], "free_energy_of_reaction_eV": 1.98}}}}], "run_times": ["r²SCAN+rVV10 relaxation of the film alone, in VASP, 3 runs (110 atoms): 232 to 290 s each on 16 vCPUs (AMD EPYC, Intel Xeon).", "a search for the reaction's paths with the learned potential PET-MAD and D3(BJ), 3 runs (112 atoms): 4,374 to 5,124 s each on 8 vCPUs (AMD EPYC).", "r²SCAN+rVV10 search for the saddle and its two sides, in VASP, with the learned potential PET-MAD choosing the steps, 6 runs (112 atoms): 2,032 to 4,807 s each on 16 vCPUs (AMD EPYC, Intel Xeon).", "r²SCAN+rVV10 relaxation of the products, in VASP, with the learned potential PET-MAD choosing the steps, 6 runs (112 atoms): 213 to 466 s each on 16 vCPUs (AMD EPYC, Intel Xeon).", "single points in r²SCAN+rVV10, then rev-vdW-DF2, then r²SCAN, then PBE0-D3(BJ), in VASP, 22 runs (2 to 112 atoms): 176 to 2,982 s each on 16 vCPUs (AMD EPYC, Intel Xeon).", "r²SCAN+rVV10 vibrations of the reacting atoms, by finite differences, in VASP, 24 runs (110 to 112 atoms): 544 to 2,144 s each on 16 vCPUs (AMD EPYC, Intel Xeon).", "r²SCAN+rVV10 single points with no spin, opposed spins and as a triplet, in VASP, 12 runs (112 atoms): 441 to 1,198 s each on 16 vCPUs (AMD EPYC, Intel Xeon).", "r²SCAN+rVV10 relaxation of the film once the gas is taken out, in VASP, with the learned potential PET-MAD choosing the steps, 6 runs (110 atoms): 199 to 793 s each on 16 vCPUs (AMD EPYC, Intel Xeon).", "r²SCAN+rVV10 relaxation and vibrations of the free gas, in VASP (2 atoms): 303 s on 16 vCPUs (Intel Xeon)."]}